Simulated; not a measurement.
{"formula": "Ag2Al2SeS3", "space_group": "C2", "property": "quasiparticle band gap", "method": {"name": "G₀W₀ from r²SCAN with the DFT code's correction for the incomplete basis, without phonons or spin–orbit coupling, but for the values that name the coupling", "program": "The DFT code, with the basis correction from", "known_error": "In our tests on 29 compounds of Ag, G₀W₀ from r²SCAN with the basis correction and the self-energy's diagonal alone missed 16 measured band gaps by 0.2 eV on average (by 7% in the median) and by 0.4 at worst, and was too wide in 4 and too narrow in 12. It lay from 0.27 eV below to 0.70 eV above the 13 measured optical gaps, which excitons can lower, and differed from them by 9% in the median. Spin–orbit coupling was included in those tests."}, "notes": ["For the gap with spin–orbit coupling, each band edge is moved as the coupling moves it in r²SCAN.", "Excitons absorb light below this gap: by some tens of meV in a covalent semiconductor, by up to several tenths of an eV in an oxide, and by 1 to 4 eV where molecular ions or separate groups, such as NO₂⁻ or VO₄³⁻, hold them.", "Coordinates of k are in the reciprocal axes of the conventional cell."], "caution": "Some of these results are doubtful; see the notes after them.", "structure": {"cell": {"a": 11.923, "b": 5.751, "c": 5.847, "beta": 118.53}, "sites": [["Ag", "4c", 0.1339, 0, 0.871], ["Al", "4c", 0.127, 0.5177, 0.3822], ["Se", "2a", 0, 0.2957, 0], ["S", "2b", 0, 0.7198, 0.5], ["S", "4c", 0.2508, 0.267, 0.7026]], "relaxed_in": "r²SCAN", "starting_structure": "a calculated one from the Open Quantum Materials Database"}, "values": {"band_gap_eV": 3.4, "gap_type": "direct, or nearly so", "valence_top_at": "Γ", "conduction_bottom_at": "Γ", "least_direct_gap_eV": 3.4, "numerical_error_eV": 0.25, "quasiparticle_weight_at_valence_top": 0.78, "quasiparticle_weight_at_conduction_bottom": 0.81, "gap_between_the_same_states_in_r²SCAN_eV": 2.32, "gap_between_the_same_states_with_bare_exchange_eV": 9.5, "band_gap_with_spin_orbit_eV": 3.39, "least_direct_gap_with_spin_orbit_eV": 3.39}, "ground_state": {"method": "r²SCAN", "program": "dft", "energy_above_hull_meV_per_atom": 3, "band_gap_eV": 2.31, "magnetic_order": "none"}, "notes_on_the_results": {"notes": ["Other k-points, in another valley or along a flat band, lie so near an edge in energy that whether the gap is direct is too close to tell. Taken at face value, the valence band is 0.01 eV lower at a point near k = (0.61, 0, −0.61) than at Γ.", "In r²SCAN the valence-band top is at a point near k = (0.56, 0, −0.6), where G₀W₀'s band is too near its own top to tell which is higher.", "On 30 k-points, with the screening and the empty bands cut off at 100 eV, G₀W₀'s gap is an unconverged 3.02 eV between the final edge states. Extrapolating the mesh, from 16 and 30 points, changes that by +0.02 eV. The DFT code's own correction for the incomplete basis, taken from two further runs on that finer mesh, one without it and one with it and with the program's own choice of bands and screening cutoff, changes it by +0.35 eV. The numerical error is about ±0.25 eV, mostly from the basis. The basis's share of that error isn't measured for this crystal, but is taken as 40% of the correction, and at least 0.25 eV.", "The compact d levels of Ag converge very slowly with the basis in GW, so where they form a band edge, the gap rests on the DFT code's correction for that basis, and may be off by a few tenths of an eV.", "As is usual, this G₀W₀ takes only the self-energy's diagonal, and linearises the quasiparticle equation. The weights Z are from the runs without the basis correction.", "The DFT code gives the quasiparticle levels and their correction for the basis, and our own scripts extrapolate them in k-points and interpolate them onto a denser mesh of k-points."]}, "run_times": {"this_property": ["G₀W₀@r²SCAN quasiparticle energies with their ground state, 2 runs (8 atoms, 439 bands, 100 eV screening cutoff): 21 s (16 k-points) and 54 s (30 k-points) on 4 vCPUs (AMD EPYC).", "r²SCAN single point with band energies, 2 runs (8 atoms, 60 k-points): 8 s (bands at 14 k-points) and 8 s (bands at 2 k-points) on 4 vCPUs (AMD EPYC).", "G₀W₀@r²SCAN quasiparticle energies without the basis correction, with their ground state (8 atoms, 30 k-points, 439 bands, 100 eV screening cutoff): 3.2 min on 4 vCPUs (Intel Xeon).", "G₀W₀@r²SCAN quasiparticle energies with the basis correction, with their ground state (8 atoms, 30 k-points, 272 bands, 101 eV screening cutoff): 2.2 min on 4 vCPUs (Intel Xeon).", "r²SCAN+SOC single point with band energies (8 atoms, 60 k-points, with a search for the band edges over many further k-points): 21 s on 16 vCPUs (AMD EPYC).", "Together these used 34 vCPU-minutes."]}}